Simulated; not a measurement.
{"formula": "Ra3Pa2O7", "space_group": "I4/mmm", "property": "relaxed structure and formation energy", "method": {"name": "r²SCAN", "program": "dft", "known_error": "On compounds of Pa to Cm in our tests, with or without rVV10, it missed over 50 measured formation enthalpies by 0.07 to 0.08 eV per atom and 147 volumes by 2.2% on average."}, "notes": ["A learned potential took the relaxation's first steps, and DFT finished it. No distortion of lower symmetry was looked for, except any that an order of spins or orbitals brings, so the crystal may be unstable against one.", "The values with spin–orbit coupling rest on a further run, with no atom moved and the spins started along c. All the others leave it out. With Pa to Cm we haven't tested the coupling's effect on the formation energy against measurement, and it can differ much between functionals and between programs.", "The hull is built from a list of measured and predicted phases of these elements, in the same method. Most of those were relaxed by a learned potential and then loosely by DFT, which in a few left the potential's cell as it was.", "In our tests the cohesive energies of Th to Cm missed by up to 1 eV per atom.", "A label such as Ra1 counts that element's sites, in the structure's order.", "The formation energy is relative to bcc Ra, tetragonal Pa and O₂ molecules.", "Our list of phases has no other structure of this formula, so none was compared.", "Nearly all the compounds of Ra from which the hull is built are copies of like elements' compounds, so a missing competing phase is likelier than usual.", "Few compounds of Pa have been made, so a missing competing phase is likelier than usual.", "A partly filled 5f shell has several states in r²SCAN, and a calculation can end in one that is up to 0.1 eV per atom above the lowest, with another gap and another ranking of the magnetic orders.", "The moments on protactinium are the spins alone, without the orbital moment, which opposes the spin and is usually as large or larger. The real moments on protactinium, and their order, may be quite different, or they may vanish.", "Radium and protactinium have no stable isotopes, so this crystal is radioactive.", "r²SCAN can give a metal moments that are too large, or that the real one lacks, and can choose the wrong order."], "caution": "Some of these results are doubtful; see the notes after them.", "values": {"formation_energy_eV_per_atom": -3.287, "energy_above_hull_meV_per_atom": 41, "cohesive_energy_eV_per_atom": 6.37, "band_gap_eV": 0.0, "states_at_fermi_level_per_eV_per_atom": null, "unenhanced_sommerfeld_coefficient_mJ_per_K2_per_mol_of_atoms": null, "density_g_per_cm3": 8.86, "volume_Å3_per_atom": 19.55, "magnetic_order": "antiferromagnetic", "kind_of_order_is_decided_in_this_method": false, "net_moment_μB_per_formula_unit": 0.0, "formation_energy_with_spin_orbit_eV_per_atom": -3.286, "band_gap_with_spin_orbit_eV": 0.0, "states_at_fermi_level_with_spin_orbit_per_eV_per_atom": null, "dimensions_of_bonding": 3, "is_polar": false, "nearest_neighbours_Å": {"Pa–O": 2.24, "Ra–O": 2.65}, "neighbours": {"Ra1": "12 O (8 at 3.17 and 4 at 3.20 Å) [RaO₁₂ cuboctahedron]", "Ra2": "9 O (1 at 2.65, 4 at 3.07 and 4 at 3.21 Å)", "Pa": "6 O (1 at 2.24, 4 at 2.26 and 1 at 2.27 Å) [PaO₆ octahedron]", "O1": "2 Pa at 2.27 Å (180° apart) and 4 Ra at 3.20 Å", "O2": "1 Pa at 2.24 Å and 5 Ra (1 at 2.65 and 4 at 3.21 Å)", "O3": "2 Pa at 2.26 Å (177° apart) and 4 Ra (2 at 3.07 and 2 at 3.17 Å)"}, "shortest_distances_of_other_pairs_Å": {"Ra–Pa": 3.79}, "lowest_mixture_of_other_formulas": [{"formula": "Ra2Pa2O7", "space_group": "Imma", "share_of_atoms": 0.917, "formation_energy_eV_per_atom": -3.631, "structure_is_by_analogy": true}, {"formula": "Ra", "share_of_atoms": 0.083}], "energy_above_that_mixture_meV_per_atom": 41}, "structure": {"cell": {"a": 4.524, "c": 22.924}, "sites": [["Ra", "2a", 0, 0, 0], ["Ra", "4e", 0, 0, 0.1874], ["Pa", "4e", 0, 0, 0.4009], ["O", "2b", 0, 0, 0.5], ["O", "4e", 0, 0, 0.3032], ["O", "8g", 0, 0.5, 0.0968]], "relaxed_in": "r²SCAN", "before_relaxation": {"source": "a guess, made by putting other elements into a structure that a learned potential had relaxed, and scaling its cell", "space_group": "I4/mmm", "cell": {"a": 4.458, "c": 23.438}, "sites": [["Ra", "2a", 0, 0, 0], ["Ra", "4e", 0, 0, 0.185], ["Pa", "4e", 0, 0, 0.4045], ["O", "2b", 0, 0, 0.5], ["O", "4e", 0, 0, 0.3088], ["O", "8g", 0, 0.5, 0.0954]]}}, "notes_on_the_results": {"notes": ["Through its 12 O, Ra1 shares faces with 6 Ra and 8 Pa, and corners with 12 Ra. Through its 9 O, Ra2 shares faces with 5 Ra and 4 Pa, edges with 4 Ra, and corners with 8 Ra and 1 Pa. Through its 6 O, Pa shares faces with 8 Ra, and corners with 1 Ra and 5 Pa (Pa–O–Pa 177 to 180°).", "The magnetic order is undecided, since the lowest states are too close to rank with confidence.", "It has no gap, as the valence and conduction bands overlap, by at least 0.04 eV. r²SCAN puts the filled 5f levels of protactinium too high and the empty ones too low, which can close a gap. Such salts are usually insulators, so the real crystal may well have a gap.", "With spin–orbit coupling it has no gap, as the valence and conduction bands overlap by at least 0.04 eV. Without it there is none, as they overlap by at least 0.04 eV. The two overlaps come from different k-points, so a change in them needn't all be the coupling's.", "No value is given for the states at the Fermi level or the Sommerfeld coefficient, since the states vary too steeply with energy there for an average to describe them."]}, "run_times": {"relaxation_and_ground_state": ["The learned potential PET-MAD, first guess at the structure, which DFT may not use (12 atoms): 12 s on 4 vCPUs (AMD EPYC).", "r²SCAN single point, 13 runs: from 32 s (12 atoms, 100 k-points, light settings) to 1.9 min (12 atoms, 200 k-points, spin-polarised, light settings) on 4 vCPUs (Intel Xeon), summing to 18 min.", "r²SCAN single point, 6 runs (spin-polarised): from 29 s (24 atoms, 64 k-points, light settings) to 2.5 min (24 atoms, 256 k-points) on 16 vCPUs (Intel Xeon), summing to 7.8 min.", "r²SCAN relaxation (12 atoms, 243 k-points, spin-polarised, 9 steps): 3.0 min on 16 vCPUs (Intel Xeon).", "r²SCAN single point with band energies, 2 runs (24 atoms, 256 k-points, spin-polarised): 2.9 min (bands at 103 k-points) and 3.9 min (bands at 21 k-points) on 16 vCPUs (Intel Xeon).", "r²SCAN single point with density of states (24 atoms, 60 k-points, 480-point k-mesh for the density of states, spin-polarised): 96 s on 16 vCPUs (Intel Xeon).", "r²SCAN+SOC single point with density of states (24 atoms, 60 k-points, 480-point k-mesh for the density of states): 36 min on 16 vCPUs (Intel Xeon).", "r²SCAN+SOC single point with band energies (24 atoms, 60 k-points, bands at 12 k-points): 16 min on 16 vCPUs (Intel Xeon).", "Together these used 20 vCPU-hours."]}}